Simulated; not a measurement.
{"formula": "AgMg5O6", "space_group": "C2/m", "property": "Bader charges", "method": {"name": "r²SCAN, with Bader's analysis of the density", "program": "our DFT code", "known_error": "In our tests on over 100 crystals, our DFT code's and VASP's mean charges of an element differed by 0.01 e in the median, and by about 0.3 e at most, in perchlorates, where our DFT code's match a calculation with all the electrons."}, "notes": ["Sites are numbered by element in the order of the structure's list, and are given only where an element's atoms differ by 0.05 e or more.", "A Bader charge is not an oxidation state: in a salt it's usually smaller, and in an alloy it also counts how the atoms share the space.", "Our own script averages the atoms' charges, and gives any maximum of the density on a bond between two like atoms of a non-metal or metalloid to those atoms.", "The remaining notes are on the crystal's structure and ground state.", "r²SCAN can choose the wrong magnetic order, or give one to a crystal that really has none."], "caution": "The crystal's structure or ground state is in some doubt; see the notes after the results.", "values": {"mean_charges_e": {"Ag": 0.85, "Mg": 1.75, "O": -1.6}, "charges_of_unlike_sites_e": {"O1": -1.68, "O2": -1.56}, "mean_basin_volumes_Å3": {"Ag": 13.8, "Mg": 4.6, "O": 13.8}}, "structure": {"cell": {"a": 5.367, "b": 8.988, "c": 5.362, "beta": 112.58}, "sites": [["Ag", "2a", 0, 0, 0], ["Mg", "2d", 0, 0.5, 0.5], ["Mg", "4g", 0, 0.3361, 0], ["Mg", "4h", 0, 0.162, 0.5], ["O", "4i", 0.2742, 0, 0.7247], ["O", "8j", 0.2441, 0.3245, 0.7467]], "relaxed_in": "r²SCAN", "starting_structure": "a calculated one from the Alexandria database"}, "ground_state": {"method": "r²SCAN", "program": "our DFT code", "energy_above_hull_meV_per_atom": 86, "magnetic_order": "antiferromagnetic"}, "notes_on_the_results": {"notes": ["The remaining notes are on the crystal's structure and ground state.", "Without a U, the gap in r²SCAN of a compound with moments on an open d shell can be several times too narrow."]}, "run_times": {"this_property": ["Our DFT code, r²SCAN single point with Bader charges (24 atoms, 196 k-points, spin-polarised): 37 s on 16 vCPUs (AMD EPYC)."]}}